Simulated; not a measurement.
{"formula": "Hf3O3N2", "space_group": "Cm", "property": "point defect", "of": {"defect": "N vacancy", "site": ["N", "2a", 0.1591, 0, 0.5114]}, "method": {"name": "HSE06 supercell at one k-point, with the atoms held where r²SCAN left them after a search in PBEsol, and corrected for its size", "program": "VASP 6.6.1, with our DFT code for the band gap and the permittivities, and pydefect 0.10.1 for the correction", "known_error": "Seven anion vacancies' levels were 0.5 eV from measured ones on average."}, "notes": ["Each charge's spin was chosen in PBEsol, at a k-point that splits degenerate levels, so a higher one may be the true one.", "The remaining notes are on the crystal's structure and ground state.", "The gap in r²SCAN is typically 20 to 30% too narrow, by our tests."], "caution": "Some of these results are doubtful; see the notes after them.", "structure": {"cell": {"a": 10.465, "b": 4.037, "c": 10.541, "beta": 90.37}, "sites": [["Hf", "2a", 0, 0, 0], ["Hf", "2a", 0.0023, 0, 0.378], ["Hf", "2a", 0.0527, 0, 0.6809], ["Hf", "2a", 0.6686, 0, 0.1891], ["Hf", "2a", 0.7135, 0, 0.5004], ["Hf", "2a", 0.7164, 0, 0.8716], ["O", "2a", 0.1076, 0, 0.1846], ["O", "2a", 0.1689, 0, 0.866], ["O", "2a", 0.8147, 0, 0.3211], ["O", "2a", 0.8191, 0, 0.0563], ["O", "2a", 0.9043, 0, 0.5531], ["O", "2a", 0.9083, 0, 0.8248], ["N", "2a", 0.1591, 0, 0.5114], ["N", "2a", 0.5565, 0, 0.3553], ["N", "2a", 0.5621, 0, 0.0102], ["N", "2a", 0.6225, 0, 0.6931]], "relaxed_in": "r²SCAN", "starting_structure": "a calculated one from the Alexandria database"}, "values": {"host_band_gap_eV": 4.43, "stable_charges": [3, 2, 1, 0, -1, -2], "further_charges_may_be_stable": true, "transition_levels": [{"charges": "+3/+2", "above_valence_band_eV": 1.66, "below_conduction_band_eV": 2.77}, {"charges": "+2/+1", "above_valence_band_eV": 2.15, "below_conduction_band_eV": 2.28}, {"charges": "+1/0", "above_valence_band_eV": 4.0, "below_conduction_band_eV": 0.43}, {"charges": "0/-1", "above_valence_band_eV": 4.02, "below_conduction_band_eV": 0.41}, {"charges": "-1/-2", "above_valence_band_eV": 4.33, "below_conduction_band_eV": 0.1}]}, "ground_state": {"method": "r²SCAN", "program": "our DFT code", "energy_above_hull_meV_per_atom": 20, "magnetic_order": "none"}, "notes_on_the_results": {"notes": ["Charges from +3 to −3 were calculated, in a supercell of 80 atoms whose images lie 10.5 Å apart. There, at one mean-value k-point, away from Γ, VASP relaxed 16 defect structures with PBEsol, and then, with r²SCAN, the best at each charge that the defect held. A relaxation stops, often at its first step in the second functional, once it is predicted to gain under 4 meV more in the first or 8 meV in the second, and that gain is counted. One that runs out of steps may have up to 50 meV left. The size correction (after Kumagai and Oba) uses a static permittivity of 12 to 22 by axis. Of three sites it is on the one that is lowest at a charge of +3, by 0.57 and 1.31 eV in PBEsol. Its other charges were started only there, and on another site its levels may differ. Of the four sites that N has, only three were calculated.", "VASP then ran HSE06 on seven of the defect's structures and on the perfect cell, with the atoms held. Those are the states that were stable in r²SCAN or might become so, and the hybrid hasn't tested any other charge. The valence-band top is the perfect cell's highest level, moved by r²SCAN's step from its k-point to the true top, and the gap of 4.4 eV is HSE06's by our DFT code. These values leave out spin–orbit coupling, which narrows the ground state's gap by 0.03 eV.", "As the Fermi level rises through the gap, the defect's charge goes from +3 to +2, then +1, then 0, then −1, then −2. (+3/+2) lies 1.66 eV above the valence-band top and 2.77 eV below the conduction-band bottom. (+2/+1) lies 2.15 eV above the valence-band top and 2.28 eV below the conduction-band bottom. (+1/0) lies 4.00 eV above the valence-band top and 0.43 eV below the conduction-band bottom. (0/−1) lies 4.02 eV above the valence-band top and 0.41 eV below the conduction-band bottom. (−1/−2) lies 4.33 eV above the valence-band top and 0.10 eV below the conduction-band bottom.", "Counting from the valence-band top, the study from r²SCAN's energies, in the same gap, has (+3/+2) at 1.59 eV; (+2/+1) at 2.12 eV; (+1/0) at 3.85 eV; (0/−1) at 3.90 eV; (−1/−2) at 4.21 eV.", "At a charge of +3, its 4 nearest Hf (at first 2.10 to 2.15 Å away) move about 0.2 Å outwards. At a charge of +2, with one unpaired electron and 64% of the atoms' spin on four Hf, its 4 nearest Hf (at first 2.10 to 2.15 Å away) move about 0.15 Å outwards. At a charge of +1, its 4 nearest Hf (at first 2.10 to 2.15 Å away) move about 0.05 Å outwards. At a charge of 0, with one unpaired electron and 57% of the atoms' spin on three Hf, its 4 nearest Hf (at first 2.10 to 2.15 Å away) move by under 0.05 Å on average. At a charge of −1, with two unpaired electrons and 38% of the atoms' spin on one Hf, its 4 nearest Hf (at first 2.10 to 2.15 Å away) move about 0.05 Å inwards.", "That near the conduction-band bottom, and at so high a charge, (−1/−2) may not lie in the gap at all, given the error of the correction for the cell's size.", "The study in r²SCAN has these doubts, which the hybrid hasn't tested. With the Fermi level at the valence-band top, O on N's site and a distant vacancy of O together cost 0.9 eV less, so there this vacancy may turn into such a pair.", "The charge 0 is stable by only 0.01 eV, which is within this method's error, so it may not be stable at all. HSE06 often makes so wide a gap too narrow, by a few tenths of an eV or, in the widest, by over 2 eV, so levels may lie further from one edge or both than is given, and one just inside the true gap may be missed.", "The remaining notes are on the crystal's structure and ground state.", "The crystal lies 20 meV per atom above another structure of this formula, one from our own calculations in space group Cmc2_1."]}, "run_times": {"this_property": ["Our DFT code, r²SCAN single point (16 atoms, 48 k-points): 20 s on 4 vCPUs (AMD EPYC).", "Our DFT code, HSE06 single point with band energies (16 atoms, 24 k-points, bands at 3 k-points): 87 s on 16 vCPUs (AMD EPYC).", "Our DFT code, r²SCAN single point with band energies (16 atoms, 98 k-points, bands at 4 k-points): 25 s on 4 vCPUs (AMD EPYC).", "Our DFT code, r²SCAN DFPT Γ-point phonons, permittivity and Born charges with their ground state (16 atoms, 48 k-points, further k-points of its own for the field's response): 89 s on 16 vCPUs (AMD EPYC).", "pydefect, finite-size charge corrections, 26 runs: 2 to 3 s each on 4 vCPUs, summing to 60 s.", "Its runs, timed or not, include those on the perfect crystal, and the semilocal search for the defect's structures."]}}